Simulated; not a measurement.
{"formula": "Ce4AuN4Br3", "space_group": "Amm2", "property": "refractive index and optical absorption", "method": {"name": "r²SCAN by independent particles, moved to HSE06's gap, without excitons, local fields, phonons or spin–orbit coupling", "program": "dft", "known_error": "In our tests on 54 crystals with direct gaps over 1.2 eV, it missed the refractive index measured below the gap by 3% on average, while Abbe numbers were about a quarter too high, and absorption near the edge was often only half the measured."}, "notes": ["If p, d or f levels of Au form a band edge, spin–orbit coupling mixes them, which can brighten a weak or forbidden transition, though not one that parity forbids. r²SCAN misplaces the f levels of Ce, so the transitions from or to them are unreliable.", "The onsets share the error of HSE06's gap. In our three tests on gaps that end in an empty f level, HSE06 without spin–orbit coupling lay 0 to 1.1 eV above the measured optical gap.", "Coordinates of k are in the reciprocal axes of the conventional cell.", "The remaining notes are on the crystal's structure and ground state.", "In our tests on compounds of Rh, Ir, Pd, Pt or Au with oxygen or a halogen, the gap in r²SCAN was typically 30 to 50% narrower than HSE06's, which may itself be too wide."], "caution": "Some of these results are doubtful; see the notes after them.", "values": {"refractive_index_at_long_wavelengths": 2.95, "electronic_permittivity": 8.71, "refractive_index_at_589_nm": 4.09, "refractive_index_at_589_nm_by_polarisation": {"along a": 4.15, "along b": 4.16, "along c": 3.97}, "birefringence_at_long_wavelengths": 0.172, "birefringence_at_589_nm": 0.189, "abbe_number": null, "onset_of_direct_absorption_at_1_per_μm_eV": 2.11, "onset_above_band_gap_eV": 0.0, "onset_of_direct_absorption_at_10_per_μm_eV": 2.2, "direct_absorption_at_589_nm_per_μm": 0, "efficiency_of_an_ideal_solar_cell_0.5_μm_thick_by_direct_absorption_percent": 20.4}, "structure": {"cell": {"a": 3.962, "b": 7.938, "c": 15.417}, "sites": [["Ce", "2a", 0, 0, 0], ["Ce", "2a", 0, 0, 0.4997], ["Ce", "4e", 0.5, 0.2494, 0.6463], ["Au", "2a", 0, 0, 0.7538], ["N", "2b", 0.5, 0, 0.0732], ["N", "2b", 0.5, 0, 0.5706], ["N", "4d", 0, 0.2493, 0.5718], ["Br", "2a", 0, 0, 0.2506], ["Br", "4e", 0.5, 0.2389, 0.8891]], "relaxed_in": "r²SCAN", "starting_structure": "a calculated one, made by putting other elements into a structure from the Materials Project or the Crystallography Open Database and relaxing it with the learned potential PET-OMat"}, "ground_state": {"method": "r²SCAN", "program": "dft", "energy_above_hull_meV_per_atom": 55, "magnetic_order": "none"}, "notes_on_the_results": {"notes": ["Every transition is moved up by 0.74 eV, which makes the least direct gap 2.11 eV, as in HSE06. That is also its band gap, to within 0.02 eV.", "The transition across r²SCAN's least direct gap, at the zone-boundary point k = (0, 0.5, 0.5), is weak: its Kane energy 2|p|²/m is 0.47 eV, as a mean over polarisations (0.45 along a, 0.64 along b and 0.32 along c). That is summed over the 7 transitions within about 0.03 eV of the lowest. The first transition at that point whose mean Kane energy is 1 eV or more lies 2.64 eV higher. But absorption is strong just above that gap, so the transition across the least direct gap doesn't describe the edge.", "Up to 9 eV, the mean ε₂, smoothed by 0.1 eV, has peaks of 14 at 2.6 eV, 6.0 at 5.2 eV and 5.6 at 6.6 eV.", "The mean index rises by 0.4757 from 656 to 486 nm, for an Abbe number of 6.6, which doesn't count, since the crystal absorbs at or near those wavelengths.", "Sunlight (AM1.5G) offers 12.4 mA/cm² above the band gap of 2.10 eV, of which a film 500 nm thick on a mirror, with no reflection at its front, absorbs 12.3. With only the radiative loss of a perfect absorber with that gap, a film's efficiency would be 20.4%.", "Spin–orbit coupling, which is left out, narrows the least direct gap by 0.05 eV, and may move the onsets by as much."]}, "run_times": {"this_property": ["HSE06 single point with band energies (12 atoms, 64 k-points, bands at 4 k-points): 4.2 min on 16 vCPUs (Intel Xeon).", "r²SCAN single point with independent-particle optics (12 atoms, 64 k-points, 149 bands, k·p interpolation between the k-points): 63 s on 4 vCPUs (AMD EPYC).", "r²SCAN single point with independent-particle optics (12 atoms, 64 k-points, 1 k-point for the optics, 66 empty bands): 38 s on 4 vCPUs (AMD EPYC).", "Together these used 74 vCPU-minutes."]}}